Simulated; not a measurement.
{"formula": "La6Ge2Sb3Te", "space_group": "C2/m", "property": "Bader charges", "method": {"name": "r²SCAN+rVV10, with Bader's analysis of the density", "program": "our DFT code", "known_error": "In our tests on over 100 crystals, our DFT code's and VASP's mean charges of an element differed by 0.01 e in the median, and by about 0.3 e at most, in perchlorates, where our DFT code's match a calculation with all the electrons."}, "notes": ["Sites are numbered by element in the order of the structure's list, and are given only where an element's atoms differ by 0.05 e or more.", "A Bader charge is not an oxidation state: in a salt it's usually smaller, and in an alloy it also counts how the atoms share the space.", "Our own script averages the atoms' charges, and gives any maximum of the density on a bond between two like atoms of a non-metal or metalloid to those atoms.", "Electrons between the atoms, as in an electride, count as an atom's unless the density has a maximum there.", "The values leave out spin–orbit coupling."], "values": {"mean_charges_e": {"La": 1.56, "Ge": -1.71, "Sb": -1.54, "Te": -1.3}, "charges_of_unlike_sites_e": {"Sb1": -1.58, "Sb2": -1.53}, "mean_basin_volumes_Å3": {"La": 24.5, "Ge": 39.0, "Sb": 43.9, "Te": 42.0}}, "structure": {"cell": {"a": 19.819, "b": 4.527, "c": 9.124, "beta": 103.19}, "sites": [["La", "4i", 0.1695, 0, 0.5954], ["La", "4i", 0.1701, 0, 0.077], ["La", "4i", 0.494, 0, 0.2417], ["Ge", "4i", 0.3337, 0, 0.1679], ["Sb", "2a", 0, 0, 0], ["Sb", "4i", 0.3373, 0, 0.6663], ["Te", "2c", 0, 0, 0.5]], "relaxed_in": "r²SCAN+rVV10", "starting_structure": "a calculated one from the Alexandria database"}, "ground_state": {"method": "r²SCAN+rVV10", "program": "our DFT code", "energy_above_hull_meV_per_atom": 61, "magnetic_order": "none"}, "run_times": {"this_property": ["Our DFT code, r²SCAN+rVV10 single point with Bader charges (12 atoms, 240 k-points): 32 s on 16 vCPUs (AMD EPYC)."]}}